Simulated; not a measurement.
{"material": "amorphous Si₅₅Y₂₅Al₂₀ oxide", "family": "silicate glasses and oxynitrides", "design": {"base": "Si", "second": "Al", "second_percent": 20, "third": "Y", "third_percent": 25, "fourth": null, "fourth_percent": 0, "nitrogen": 0}, "nominal_atomic_percent": {"Al": 7.21, "O": 63.96, "Si": 19.82, "Y": 9.01}, "method": "One cell of this glass, which learned potentials quenched from the melt and DFT then relaxed. One cell's values scatter about the glass's. Springs kept the hot anions from pairing. So fast a quench leaves more disorder than a real glass has, and the composition may really crystallise or unmix. VASP then calculated the cells in r²SCAN+rVV10 at one k-point, without spin. A cell counts as relaxed if no force is over 0.15 eV/Å. A learned potential proposes how the ions follow a strain or a field, and directions in which it slides are pinned. That can leave one cell's modulus a fifth too high. The moduli are Voigt's averages, an upper bound. Neighbours are counted within 1.32 times the cation's usual distance to its three nearest anions, and their means are over the cations. The mean bond length averages each kind of bond's median. The formation energy is from the elements' crystals and molecules, whose runs had their own cutoff and k-meshes, with no correction. The electrons' responses are plain r²SCAN's. The spectrum is of independent electrons on a finer mesh, with the empty bands raised by HSE06's shift. Tauc's line is fitted where α is 30,000 to 200,000 per cm, and no gap is given where it ends well below the cells' lowest transitions. The index is at 633 nm, from ε∞ in a finite field, with that spectrum's dispersion.", "check_against_measurements": {"summary": "Against measurements on dense films and bulk glasses of oxides and oxynitrides, this method's mean error, and its root-mean-square error in a change, were: density 1% low and 5% (45 cases); Young's modulus 18% low and 21% (29 cases); index 1% high and 3% (34 cases); dielectric constant κ 3% low and 37% (76 cases); Tauc gap 13% low and 23% (31 cases, and 1 with no value). Over amorphous materials of all sorts, they were 1% high and 2% for 50 bond lengths, and 1% high and 13% for 53 coordination numbers. No formation energy or thermal conductivity was compared.", "properties": {"density": {"bar": "met", "least_change_taken_as_resolved": "12%"}, "Young's modulus": {"bar": "missed, with an error in a change of 21% (23% among films), against a bar of 11% and 64% for predicting no change", "least_change_taken_as_resolved": "26%"}, "refractive index": {"bar": "missed, with an error in a change of 4.1% among films, against a bar of 3.5% and 19% for predicting no change", "least_change_taken_as_resolved": "7%"}, "dielectric constant κ": {"bar": "missed, with an error in a change of 37% (45% among films), against a bar of 15% and 90% for predicting no change", "least_change_taken_as_resolved": "45%"}, "Tauc gap": {"bar": "missed, with an error in a change of 23%, against a bar of 9% and 39% for predicting no change", "least_change_taken_as_resolved": "26%"}, "mean bond length": {"bar": "missed, with an error in a change of 2.7% among films, against a bar of 2% and 22% for predicting no change", "least_change_taken_as_resolved": "4%"}, "mean coordination number": {"bar": "missed, with an error in a change of 13% (15% among films), against a bar of 10% and 69% for predicting no change", "least_change_taken_as_resolved": "17%"}}}, "atoms_in_the_cell": {"Al": 7, "O": 64, "Si": 20, "Y": 9}, "density_g_per_cm3": 3.306, "youngs_modulus_gpa": 93.616, "mean_coordination": 4.639, "mean_bond_length_angstrom": 1.891, "formation_energy_ev_per_atom": -3.261, "bulk_modulus_gpa": 66.671, "shear_modulus_gpa": 36.974, "failures": [], "structure_from_the_learned_potential": {"cubic_cell_side_angstrom": 10.93, "positions_angstrom": {"Al": [[3.04, 2.195, 6.934], [1.737, 6.434, 7.825], [7.858, 8.373, 1.948], [1.382, 8.111, 0.77], [9.289, 7.761, 4.891], [1.265, 6.537, 5.026], [0.384, 0.784, 4.332]], "O": [[6.226, 4.441, 5.725], [0.149, 10.708, 9.134], [4.089, 1.078, 6.021], [0.936, 2.256, 9.906], [2.575, 2.398, 1.006], [5.862, 4.941, 8.781], [4.417, 3.052, 7.729], [0.119, 7.174, 0.011], [9.392, 8.565, 3.312], [9.735, 8.436, 8.942], [7.027, 8.302, 0.351], [8.481, 2.287, 6.321], [2.192, 3.144, 5.754], [2.141, 7.667, 4.056], [2.08, 0.426, 4.202], [6.847, 9.5, 8.99], [10.859, 7.547, 5.588], [9.075, 3.088, 8.77], [2.596, 8.465, 10.5], [4.138, 4.078, 2.076], [9.054, 6.085, 10.005], [0.635, 5.006, 4.478], [8.625, 8.719, 6.141], [2.561, 9.871, 6.091], [9.136, 4.361, 2.777], [1.495, 4.699, 0.069], [8.84, 10.907, 7.764], [1.774, 8.221, 7.759], [10.176, 0.21, 5.633], [5.862, 10.68, 2.258], [5.334, 1.944, 1.094], [8.556, 4.881, 6.89], [10.306, 0.238, 2.945], [9.009, 9.638, 1.192], [8.569, 1.432, 10.854], [4.282, 6.251, 3.456], [4.816, 1.778, 3.684], [6.676, 6.807, 6.661], [6.627, 8.49, 3.246], [6.536, 4.89, 3.057], [2.377, 6.024, 6.267], [2.488, 0.19, 10.296], [1.997, 1.186, 7.843], [7.264, 1.865, 3.097], [7.225, 0.218, 5.73], [0.683, 9.234, 1.834], [10.765, 3.55, 6.655], [3.755, 9.807, 8.462], [8.05, 3.98, 0.163], [0.168, 6.172, 8.443], [3.123, 5.836, 8.658], [0.033, 2.482, 4.223], [4.078, 8.656, 2.42], [4.653, 10.0, 4.515], [10.861, 3.079, 1.165], [8.296, 6.582, 1.898], [4.842, 9.834, 10.757], [5.343, 6.001, 1.008], [4.425, 8.067, 6.75], [2.387, 6.893, 1.608], [5.286, 7.41, 9.656], [4.311, 3.634, 10.382], [6.565, 2.486, 9.357], [8.232, 6.177, 4.602]], "Si": [[10.249, 7.024, 9.488], [8.038, 5.468, 3.064], [9.271, 3.463, 7.208], [1.362, 0.834, 9.266], [5.318, 9.436, 3.12], [4.085, 2.931, 0.935], [3.351, 10.881, 5.067], [7.381, 5.533, 6.015], [3.154, 8.923, 7.248], [0.724, 3.589, 5.242], [8.7, 0.623, 6.312], [5.828, 1.345, 2.53], [5.291, 3.458, 9.04], [5.109, 5.309, 2.436], [1.294, 3.11, 0.289], [3.205, 7.388, 2.939], [10.175, 9.661, 2.338], [5.946, 8.799, 10.158], [3.386, 9.817, 10.044], [8.066, 2.744, 10.034]], "Y": [[4.568, 5.85, 6.996], [9.232, 2.176, 2.242], [8.905, 10.35, 9.858], [3.454, 6.065, 10.686], [10.141, 5.151, 0.829], [6.952, 6.026, 10.429], [10.68, 9.342, 7.146], [6.064, 2.152, 5.351], [6.629, 9.082, 6.801]]}}, "structure_relaxed_by_dft": {"cubic_cell_side_angstrom": 10.895, "positions_angstrom": {"Al": [[3.027, 2.189, 6.901], [1.724, 6.397, 7.793], [7.844, 8.334, 1.936], [1.383, 8.082, 0.755], [9.254, 7.74, 4.889], [1.257, 6.531, 5.004], [0.395, 0.787, 4.314]], "O": [[6.214, 4.42, 5.72], [0.151, 10.663, 9.128], [4.086, 1.069, 6.008], [0.94, 2.274, 9.848], [2.553, 2.376, 1.015], [5.842, 4.926, 8.765], [4.383, 3.047, 7.71], [0.115, 7.157, 0.003], [9.39, 8.511, 3.299], [9.687, 8.405, 8.899], [7.009, 8.273, 0.348], [8.462, 2.298, 6.303], [2.2, 3.139, 5.709], [2.115, 7.678, 4.037], [2.087, 0.43, 4.154], [6.825, 9.475, 8.95], [10.82, 7.523, 5.591], [9.056, 3.077, 8.759], [2.591, 8.45, 10.455], [4.117, 4.049, 2.095], [9.016, 6.055, 9.978], [0.63, 5.006, 4.44], [8.587, 8.72, 6.117], [2.547, 9.848, 6.053], [9.107, 4.329, 2.782], [1.495, 4.694, 0.079], [8.826, 0.005, 7.75], [1.769, 8.187, 7.734], [10.156, 0.218, 5.617], [5.886, 10.626, 2.243], [5.318, 1.925, 1.086], [8.544, 4.887, 6.895], [10.269, 0.235, 2.945], [8.985, 9.603, 1.194], [8.533, 1.418, 10.842], [4.255, 6.235, 3.475], [4.774, 1.725, 3.665], [6.655, 6.795, 6.646], [6.626, 8.436, 3.244], [6.507, 4.862, 3.074], [2.371, 6.007, 6.231], [2.493, 0.219, 10.25], [1.964, 1.177, 7.784], [7.228, 1.873, 3.109], [7.202, 0.23, 5.71], [0.7, 9.22, 1.814], [10.752, 3.552, 6.635], [3.749, 9.787, 8.421], [8.002, 3.965, 0.177], [0.158, 6.138, 8.406], [3.107, 5.792, 8.622], [0.029, 2.479, 4.205], [4.079, 8.628, 2.404], [4.659, 9.955, 4.507], [10.812, 3.064, 1.151], [8.266, 6.544, 1.89], [4.834, 9.823, 10.722], [5.318, 5.984, 1.025], [4.404, 8.034, 6.712], [2.382, 6.868, 1.602], [5.257, 7.389, 9.626], [4.29, 3.619, 10.359], [6.537, 2.461, 9.323], [8.212, 6.152, 4.598]], "Si": [[10.204, 6.995, 9.449], [8.009, 5.439, 3.066], [9.259, 3.463, 7.199], [1.351, 0.841, 9.223], [5.325, 9.39, 3.113], [4.062, 2.91, 0.946], [3.354, 10.854, 5.03], [7.367, 5.519, 6.013], [3.14, 8.898, 7.211], [0.726, 3.589, 5.21], [8.68, 0.635, 6.293], [5.812, 1.324, 2.519], [5.268, 3.441, 9.015], [5.08, 5.288, 2.452], [1.286, 3.104, 0.285], [3.191, 7.374, 2.934], [10.155, 9.626, 2.333], [5.928, 8.777, 10.121], [3.382, 9.803, 10.004], [8.033, 2.729, 10.012]], "Y": [[4.552, 5.823, 6.963], [9.194, 2.155, 2.231], [8.865, 10.312, 9.833], [3.451, 6.044, 10.64], [10.109, 5.139, 0.837], [6.924, 5.999, 10.411], [10.651, 9.332, 7.133], [6.044, 2.151, 5.325], [6.581, 9.067, 6.767]]}}, "run_times": ["melt and quench on the learned potential PET-MAD-S 1.6 (with VASP's single points, to correct its pressure), 6 runs (97 to 100 atoms): 6,704 to 7,029 s each on 4 vCPUs (AMD EPYC).", "r²SCAN+rVV10 relaxation in VASP, 6 runs (97 to 100 atoms): 423 to 1,249 s each on 16 vCPUs (AMD EPYC, Intel Xeon).", "r²SCAN response to a field in VASP, 4 runs (97 to 100 atoms): 730 to 1,519 s each on 16 vCPUs (AMD EPYC, Intel Xeon).", "r²SCAN+rVV10 force constants in VASP, 4 runs (97 to 100 atoms): 432 to 1,455 s each on 16 vCPUs (AMD EPYC, Intel Xeon).", "r²SCAN+rVV10 elastic constants in VASP, 6 runs (97 to 100 atoms): 582 to 1,254 s each on 16 vCPUs (AMD EPYC, Intel Xeon).", "HSE06 levels in VASP, 4 runs (97 to 100 atoms): 132 to 312 s each on 16 vCPUs (AMD EPYC, Intel Xeon).", "r²SCAN optical spectrum in VASP, 4 runs (97 to 100 atoms): 615 to 938 s each on 16 vCPUs (AMD EPYC).", "r²SCAN response to a field in VASP (again, by damped steps, as the Born charges had missed their sum rule) (100 atoms): 2,993 s on 16 vCPUs (AMD EPYC)."]}